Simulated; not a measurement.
{"formula": "LaN", "space_group": "Fm-3m", "property": "quasiparticle band gap", "method": {"name": "G₀W₀ from HSE06, without phonons or spin–orbit coupling, but for the values that name the coupling", "program": "dft", "known_error": "In our tests on six crystals whose gaps in r²SCAN are too narrow to start from, G₀W₀ from HSE06 without spin–orbit coupling was 0.1 to 0.5 eV wider than the measured gap."}, "notes": ["For the gap with spin–orbit coupling, each band edge is moved as the coupling moves it in r²SCAN.", "G₀W₀'s conduction bottom may be another state than r²SCAN's. So any part of the coupling's effect that comes from lowering that bottom, and not from raising the valence top, may not apply.", "The DFT code gives the quasiparticle levels, and our own scripts extrapolate them in plane waves and k-points and interpolate them onto a denser mesh of k-points.", "The remaining notes are on the crystal's structure and ground state.", "A real form can lie above another if it is made at high pressure or temperature. DFT can also misrank two forms, as r²SCAN puts rutile above anatase, and hcp Co above bcc."], "caution": "Some of these results are doubtful; see the notes after them.", "values": {"band_gap_eV": 0.88, "gap_type": "direct", "valence_top_at": "X", "conduction_bottom_at": "X", "least_direct_gap_eV": 0.88, "numerical_error_eV": 0.06, "quasiparticle_weight_at_valence_top": 0.74, "quasiparticle_weight_at_conduction_bottom": 0.8, "gap_between_the_same_states_in_HSE06_eV": 0.82, "gap_between_the_same_states_with_bare_exchange_eV": 6.5, "band_gap_with_spin_orbit_eV": 0.8, "least_direct_gap_with_spin_orbit_eV": 0.8}, "structure": {"cell": {"a": 5.305}, "sites": [["La", "4a", 0, 0, 0], ["N", "4b", 0.5, 0.5, 0.5]], "relaxed_in": "r²SCAN", "starting_structure": "a measured one from the Crystallography Open Database"}, "ground_state": {"method": "r²SCAN", "program": "dft", "energy_above_hull_meV_per_atom": 12, "band_gap_eV": 0.2, "magnetic_order": "none"}, "notes_on_the_results": {"notes": ["Those differ slightly, which adds to the error of any difference between the runs, and can by itself fail a check.", "On 1024 k-points, with the screening and the empty bands cut off at 100 eV, G₀W₀'s gap is an unconverged 0.43 eV. Extrapolating the mesh, from 512 and 1024 points, changes that by +0.01 eV. Extrapolating the basis, by runs with harder PAW files and cutoffs of up to 600 eV on a coarser mesh, changes it by +0.44 eV. The numerical error is about ±0.06 eV, mostly from the basis.", "With the coupling, r²SCAN's least direct gap is 0.12 eV. Its bands are taken not to be inverted, since the states on the gap's two sides don't exchange their weights on the elements.", "The remaining notes are on the crystal's structure and ground state.", "The crystal lies 12 meV per atom above another structure of this formula, one from our own calculations in space group I4mm."]}, "run_times": {"this_property": ["G₀W₀@HSE06 quasiparticle energies with their ground state, 2 runs (2 atoms, 93 bands, 100 eV screening cutoff): 11 s (128 k-points) and 31 s (8×8×8 k-mesh) on 4 vCPUs (AMD EPYC).", "G₀W₀@HSE06 quasiparticle energies with their ground state (2 atoms, 1,024 k-points, 93 bands, 100 eV screening cutoff): 23 s on 16 vCPUs (AMD EPYC).", "HSE06 ground state for G₀W₀, with its SCF unconverged (2 atoms, 2×2×2 k-mesh): 6 s on 4 vCPUs (AMD EPYC).", "HSE06 ground state for G₀W₀, with its SCF unconverged, 3 runs (2 atoms, 2×2×2 k-mesh): 4 to 9 s each on 16 vCPUs (AMD EPYC), summing to 20 s.", "G₀W₀@HSE06 quasiparticle energies with their ground state (2 atoms, 2×2×2 k-mesh, 93 bands, 100 eV screening cutoff): 9 s on 4 vCPUs (AMD EPYC).", "G₀W₀@HSE06 quasiparticle energies with their ground state, 3 runs (2 atoms, 2×2×2 k-mesh): from 21 s (363 bands, 260 eV screening cutoff) to 88 s (1,254 bands, 600 eV screening cutoff) on 16 vCPUs (AMD EPYC), summing to 2.4 min.", "r²SCAN single point with band energies, 2 runs (2 atoms): 4 s (7×7×7 k-mesh, bands at 8 k-points) and 5 s (8×8×8 k-mesh, bands at 51 k-points) on 4 vCPUs (AMD EPYC).", "r²SCAN+SOC single point with band energies, 2 runs (2 atoms, 7×7×7 k-mesh): 6 s (with a search for the band edges over many further k-points) and 6 s (bands at 8 k-points) on 4 vCPUs (AMD EPYC).", "Together these used 55 vCPU-minutes."]}}